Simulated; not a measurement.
{"formula": "SrCaGe2N4", "space_group": "I-4", "property": "electric field gradients and quadrupole couplings", "method": {"name": "r²SCAN", "program": "dft", "known_error": "In our tests on 74 crystals, 83 quadrupole couplings of various elements lay typically 10% from the measured ones, and within 25% four times in five, though small ones can be far off."}, "notes": ["The gradients are for atoms at rest. Vzz is the tensor's principal value of largest size. A coupling is the size of eQVzz/h, for the isotope's tabulated quadrupole moment Q (Stone, IAEA, INDC(NDS)-0833, 2021). A site's number counts its element's sites in the structure's order.", "The remaining notes are on the crystal's structure and ground state.", "The gap in r²SCAN is typically 20 to 30% too narrow, by our tests."], "structure": {"cell": {"a": 5.532, "c": 7.189}, "sites": [["Sr", "2a", 0, 0, 0], ["Ca", "2c", 0, 0.5, 0.25], ["Ge", "2b", 0, 0, 0.5], ["Ge", "2d", 0, 0.5, 0.75], ["N", "8g", 0.1602, 0.2419, 0.6326]], "relaxed_in": "r²SCAN", "starting_structure": "a calculated one from the Open Quantum Materials Database"}, "values": {"sites": {"Sr": {"Vzz_1e21_V_per_m2": 8.09, "asymmetry": 0.0, "isotope": "87Sr", "quadrupole_coupling_size_MHz": 59.7, "highest_NQR_line_MHz": 9.94}, "Ca": {"Vzz_1e21_V_per_m2": 5.56, "asymmetry": 0.0, "isotope": "43Ca", "quadrupole_coupling_size_MHz": 5.49, "highest_NQR_line_MHz": 1.18}, "Ge1": {"Vzz_1e21_V_per_m2": 3.02, "asymmetry": 0.0, "isotope": "73Ge", "quadrupole_coupling_size_MHz": 14.3, "highest_NQR_line_MHz": 2.38}, "Ge2": {"Vzz_1e21_V_per_m2": 6.42, "asymmetry": 0.0, "isotope": "73Ge", "quadrupole_coupling_size_MHz": 30.4, "highest_NQR_line_MHz": 5.07}, "N": {"Vzz_1e21_V_per_m2": 4.49, "asymmetry": 0.47, "Vzz_axis": "at 34° to its shortest bond (to Ge)", "isotope": "14N", "quadrupole_coupling_size_MHz": 2.22, "highest_NQR_line_MHz": 1.92}}}, "ground_state": {"method": "r²SCAN", "program": "dft", "energy_above_hull_meV_per_atom": 27, "magnetic_order": "none"}, "notes_on_the_results": {"notes": ["By Löwdin's projections, N's p orbital along the axis of Vzz holds 1.30 electrons, and the two across it 1.53 each on average. These counts move charge from anions to cations, so they compare only between sites with like neighbours, and to about 0.03 electron. In our tests such counts followed large changes of a gradient, but not always those of about 10%."]}, "run_times": {"this_property": ["r²SCAN single point with electric field gradients (8 atoms, 7×7×7 k-mesh): 8 s on 4 vCPUs (AMD EPYC).", "r²SCAN single point (8 atoms, 7×7×7 k-mesh): 13 s on 4 vCPUs (AMD EPYC).", "Together these used 84 vCPU-seconds."]}}